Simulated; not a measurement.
{"series": "A radical breaks one of a surface atom's bonds (the etchant: H; the atom's end groups: F₂; the atom's bonds to the solid: 2; the atom that the radical attacks: the reacting one; the earlier steps: 1 × HF; the kind of bond: one to the solid)", "what_changes": "the surface and its site", "about": "These values are gathered from the members' own records, and the series may have further members that aren't given here. A pair of members is compared in the methods that have both. The methods disagree on it if two put it in opposite orders, each by more than any stated margin, and it's otherwise too close to tell if one is within that margin. Signs are counted likewise. A percentage is null where the mean size is within the margin. Agreement between methods doesn't show that they're right.", "quantities": [{"quantity": "the barrier from the lowest earlier minimum on the surface to the saddle, in eV", "methods_and_checks": [{"for": ["amorphous SiO₂ with 4.1 F per nm²; site 1; (*O)₂SiF₂; bond to *O (a back bond)", "amorphous SiO₂ with 4.1 OH per nm²; site 1; (*O)₂SiF₂; bond to *O (a back bond)", "β-Si₃N₄(0001) with 6.0 F and 6.0 NH per nm²; site 1; (*N)₂SiF₂; bond to *N (a back bond)"], "about": "Plane-wave PAW DFT on slabs in VASP 6.6.1, with no zero-point terms. A learned potential proposed the structures, r²SCAN+rVV10 converged them, and any other method is a single point on those. For five abstractions of H from silanes and germane by H or Br atoms in the gas, whose measured activation energies are 0.03 to 0.22 eV, r²SCAN+rVV10 and HSE06-D3(BJ) gave no barrier, and CCSD(T) on r²SCAN+rVV10's paths was 67% too low, so all missed our mark. The highest step of one atom's removal didn't predict the measured activation energies of eight whole etches of Si and SiO₂, and missed our mark. Three of those, all by halogens or their atoms, had a stage for which no path to a stable product was found, and the other five were off by 0.8 eV on average (about 80%). These checks, and any counts of repeated searches, are from calculations in our DFT code, another code. The quickest 26 of 28 steps that were searched afresh in both codes had the same sort of outcome, though in one a search found only a part of the path. Their r²SCAN+rVV10 barriers and other energies differed by a mean 0.018 eV (under 2%), and by at most 0.05 eV but for two reaction energies (0.13 and 0.28 eV), whose searches probably found different products. The other 2 weren't compared. RPBE has no dispersion term, so can put a state that dispersion binds, as it does a large adsorbed molecule, far too high. The methods' agreement is therefore also counted without it. A value “on a cluster” is a hybrid's on the slab, corrected to the named method on a cluster that is cut from it, and so isn't independent of that hybrid's."}, {"for": ["amorphous Si₃N₄ with 4.3 F and 4.3 NH per nm²; site 1; (*N)₂SiF₂; bond to *N (a back bond)"], "about": "Plane-wave PAW DFT on slabs in VASP 6.6.1, with no zero-point terms. A learned potential proposed the structures, r²SCAN+rVV10 converged them, and any other method is a single point on those. For five abstractions of H from silanes and germane by H or Br atoms in the gas, whose measured activation energies are 0.03 to 0.22 eV, r²SCAN+rVV10 and HSE06-D3(BJ) gave no barrier, and CCSD(T) on r²SCAN+rVV10's paths was 67% too low, so all missed our mark. The highest step of one atom's removal didn't predict the measured activation energies of eight whole etches of Si and SiO₂, and missed our mark. Three of those, all by halogens or their atoms, had a stage for which no path to a stable product was found, and the other five were off by 0.8 eV on average (about 80%). These checks, and any counts of repeated searches, are from calculations in our DFT code, another code. The quickest 26 of 28 steps that were searched afresh in both codes had the same sort of outcome, though in one a search found only a part of the path. Their r²SCAN+rVV10 barriers and other energies differed by a mean 0.018 eV (under 2%), and by at most 0.05 eV but for two reaction energies (0.13 and 0.28 eV), whose searches probably found different products. The other 2 weren't compared. RPBE has no dispersion term, so can put a state that dispersion binds, as it does a large adsorbed molecule, far too high. The methods' agreement is therefore also counted without it."}], "members": [{"member": "amorphous SiO₂ with 4.1 F per nm²; site 1; (*O)₂SiF₂; bond to *O (a back bond)", "note": "Its own record lists a doubt.", "r²SCAN+rVV10": 2.34, "CCSD(T) on a cluster": 2.9, "HSE06-D3(BJ)": 2.63, "rev-vdW-DF2": 2.06, "RPBE": 2.21, "ωB97M-V on a cluster": 2.65}, {"member": "amorphous SiO₂ with 4.1 OH per nm²; site 1; (*O)₂SiF₂; bond to *O (a back bond)", "note": "Its own record lists a doubt.", "r²SCAN+rVV10": 2.08, "CCSD(T) on a cluster": 2.44, "HSE06-D3(BJ)": 2.23, "rev-vdW-DF2": 1.83, "RPBE": 1.73, "ωB97M-V on a cluster": 2.28}, {"member": "amorphous Si₃N₄ with 4.3 F and 4.3 NH per nm²; site 1; (*N)₂SiF₂; bond to *N (a back bond)", "note": "No path was found. A search for the etchant's first reaction there has a record of its own."}, {"member": "β-Si₃N₄(0001) with 6.0 F and 6.0 NH per nm²; site 1; (*N)₂SiF₂; bond to *N (a back bond)", "note": "Its own record lists a doubt. In its product the site's dative bond has parted too.", "r²SCAN+rVV10": 0.79, "HSE06-D3(BJ)": 1.19, "rev-vdW-DF2": 0.48, "RPBE": 0.64, "ωB97M-V on a cluster": 1.42}], "agreement": {"margin": 0.03, "all methods but CCSD(T) on a cluster and RPBE and ωB97M-V on a cluster": {"on_each_member's_sign": {"agree": 3, "disagree": 0}, "on_each_pair's_order": {"agree": 3, "disagree": 0}}, "all methods": {"on_each_member's_sign": {"agree": 3, "disagree": 0}, "on_each_pair's_order": {"agree": 3, "disagree": 0}}, "HSE06-D3(BJ) against r²SCAN+rVV10": {"on_each_member's_sign": {"agree": 3, "disagree": 0}, "on_each_pair's_order": {"agree": 3, "disagree": 0}, "mean_difference": 0.28, "mean_absolute_difference_as_percent_of_the_mean_size": 16.1, "mean_absolute_difference_in_changes_between_members_as_percent_of_their_mean_size": 16.1}, "rev-vdW-DF2 against r²SCAN+rVV10": {"on_each_member's_sign": {"agree": 3, "disagree": 0}, "on_each_pair's_order": {"agree": 3, "disagree": 0}, "mean_difference": -0.28, "mean_absolute_difference_as_percent_of_the_mean_size": 16.1, "mean_absolute_difference_in_changes_between_members_as_percent_of_their_mean_size": 3.9}, "RPBE against r²SCAN+rVV10": {"on_each_member's_sign": {"agree": 3, "disagree": 0}, "on_each_pair's_order": {"agree": 3, "disagree": 0}, "mean_difference": -0.21, "mean_absolute_difference_as_percent_of_the_mean_size": 12.1, "mean_absolute_difference_in_changes_between_members_as_percent_of_their_mean_size": 14.2}, "ωB97M-V on a cluster against r²SCAN+rVV10": {"on_each_member's_sign": {"agree": 3, "disagree": 0}, "on_each_pair's_order": {"agree": 3, "disagree": 0}, "mean_difference": 0.38, "mean_absolute_difference_as_percent_of_the_mean_size": 21.9, "mean_absolute_difference_in_changes_between_members_as_percent_of_their_mean_size": 27.7}, "CCSD(T) on a cluster against r²SCAN+rVV10": {"on_each_member's_sign": {"agree": 2, "disagree": 0}, "on_each_pair's_order": {"agree": 1, "disagree": 0}, "mean_difference": 0.46, "mean_absolute_difference_as_percent_of_the_mean_size": 20.8, "mean_absolute_difference_in_changes_between_members_as_percent_of_their_mean_size": 76.9}}}, {"quantity": "the largest rise on the whole way from the reactants to the products, any desorption included, in eV", "methods_and_checks": [{"for": ["amorphous SiO₂ with 4.1 F per nm²; site 1; (*O)₂SiF₂; bond to *O (a back bond)", "amorphous SiO₂ with 4.1 OH per nm²; site 1; (*O)₂SiF₂; bond to *O (a back bond)", "β-Si₃N₄(0001) with 6.0 F and 6.0 NH per nm²; site 1; (*N)₂SiF₂; bond to *N (a back bond)"], "about": "Plane-wave PAW DFT on slabs in VASP 6.6.1, with no zero-point terms. A learned potential proposed the structures, r²SCAN+rVV10 converged them, and any other method is a single point on those. For five abstractions of H from silanes and germane by H or Br atoms in the gas, whose measured activation energies are 0.03 to 0.22 eV, r²SCAN+rVV10 and HSE06-D3(BJ) gave no barrier, and CCSD(T) on r²SCAN+rVV10's paths was 67% too low, so all missed our mark. The highest step of one atom's removal didn't predict the measured activation energies of eight whole etches of Si and SiO₂, and missed our mark. Three of those, all by halogens or their atoms, had a stage for which no path to a stable product was found, and the other five were off by 0.8 eV on average (about 80%). These checks, and any counts of repeated searches, are from calculations in our DFT code, another code. The quickest 26 of 28 steps that were searched afresh in both codes had the same sort of outcome, though in one a search found only a part of the path. Their r²SCAN+rVV10 barriers and other energies differed by a mean 0.018 eV (under 2%), and by at most 0.05 eV but for two reaction energies (0.13 and 0.28 eV), whose searches probably found different products. The other 2 weren't compared. RPBE has no dispersion term, so can put a state that dispersion binds, as it does a large adsorbed molecule, far too high. The methods' agreement is therefore also counted without it. A value “on a cluster” is a hybrid's on the slab, corrected to the named method on a cluster that is cut from it, and so isn't independent of that hybrid's."}, {"for": ["amorphous Si₃N₄ with 4.3 F and 4.3 NH per nm²; site 1; (*N)₂SiF₂; bond to *N (a back bond)"], "about": "Plane-wave PAW DFT on slabs in VASP 6.6.1, with no zero-point terms. A learned potential proposed the structures, r²SCAN+rVV10 converged them, and any other method is a single point on those. For five abstractions of H from silanes and germane by H or Br atoms in the gas, whose measured activation energies are 0.03 to 0.22 eV, r²SCAN+rVV10 and HSE06-D3(BJ) gave no barrier, and CCSD(T) on r²SCAN+rVV10's paths was 67% too low, so all missed our mark. The highest step of one atom's removal didn't predict the measured activation energies of eight whole etches of Si and SiO₂, and missed our mark. Three of those, all by halogens or their atoms, had a stage for which no path to a stable product was found, and the other five were off by 0.8 eV on average (about 80%). These checks, and any counts of repeated searches, are from calculations in our DFT code, another code. The quickest 26 of 28 steps that were searched afresh in both codes had the same sort of outcome, though in one a search found only a part of the path. Their r²SCAN+rVV10 barriers and other energies differed by a mean 0.018 eV (under 2%), and by at most 0.05 eV but for two reaction energies (0.13 and 0.28 eV), whose searches probably found different products. The other 2 weren't compared. RPBE has no dispersion term, so can put a state that dispersion binds, as it does a large adsorbed molecule, far too high. The methods' agreement is therefore also counted without it."}], "members": [{"member": "amorphous SiO₂ with 4.1 F per nm²; site 1; (*O)₂SiF₂; bond to *O (a back bond)", "note": "Its own record lists a doubt.", "r²SCAN+rVV10": 2.34, "CCSD(T) on a cluster": 2.9, "HSE06-D3(BJ)": 2.63, "rev-vdW-DF2": 2.06, "RPBE": 2.32, "ωB97M-V on a cluster": 2.65}, {"member": "amorphous SiO₂ with 4.1 OH per nm²; site 1; (*O)₂SiF₂; bond to *O (a back bond)", "note": "Its own record lists a doubt.", "r²SCAN+rVV10": 2.08, "CCSD(T) on a cluster": 2.44, "HSE06-D3(BJ)": 2.23, "rev-vdW-DF2": 1.83, "RPBE": 1.84, "ωB97M-V on a cluster": 2.28}, {"member": "amorphous Si₃N₄ with 4.3 F and 4.3 NH per nm²; site 1; (*N)₂SiF₂; bond to *N (a back bond)", "note": "No path was found. A search for the etchant's first reaction there has a record of its own."}, {"member": "β-Si₃N₄(0001) with 6.0 F and 6.0 NH per nm²; site 1; (*N)₂SiF₂; bond to *N (a back bond)", "note": "Its own record lists a doubt. In its product the site's dative bond has parted too.", "r²SCAN+rVV10": 0.79, "HSE06-D3(BJ)": 1.19, "rev-vdW-DF2": 0.48, "RPBE": 0.69, "ωB97M-V on a cluster": 1.42}], "agreement": {"margin": 0.03, "all methods but CCSD(T) on a cluster and RPBE and ωB97M-V on a cluster": {"on_each_member's_sign": {"agree": 3, "disagree": 0}, "on_each_pair's_order": {"agree": 3, "disagree": 0}}, "all methods": {"on_each_member's_sign": {"agree": 3, "disagree": 0}, "on_each_pair's_order": {"agree": 3, "disagree": 0}}, "HSE06-D3(BJ) against r²SCAN+rVV10": {"on_each_member's_sign": {"agree": 3, "disagree": 0}, "on_each_pair's_order": {"agree": 3, "disagree": 0}, "mean_difference": 0.28, "mean_absolute_difference_as_percent_of_the_mean_size": 16.1, "mean_absolute_difference_in_changes_between_members_as_percent_of_their_mean_size": 16.1}, "rev-vdW-DF2 against r²SCAN+rVV10": {"on_each_member's_sign": {"agree": 3, "disagree": 0}, "on_each_pair's_order": {"agree": 3, "disagree": 0}, "mean_difference": -0.28, "mean_absolute_difference_as_percent_of_the_mean_size": 16.1, "mean_absolute_difference_in_changes_between_members_as_percent_of_their_mean_size": 3.9}, "RPBE against r²SCAN+rVV10": {"on_each_member's_sign": {"agree": 3, "disagree": 0}, "on_each_pair's_order": {"agree": 3, "disagree": 0}, "mean_difference": -0.12, "mean_absolute_difference_as_percent_of_the_mean_size": 6.9, "mean_absolute_difference_in_changes_between_members_as_percent_of_their_mean_size": 14.2}, "ωB97M-V on a cluster against r²SCAN+rVV10": {"on_each_member's_sign": {"agree": 3, "disagree": 0}, "on_each_pair's_order": {"agree": 3, "disagree": 0}, "mean_difference": 0.38, "mean_absolute_difference_as_percent_of_the_mean_size": 21.9, "mean_absolute_difference_in_changes_between_members_as_percent_of_their_mean_size": 27.7}, "CCSD(T) on a cluster against r²SCAN+rVV10": {"on_each_member's_sign": {"agree": 2, "disagree": 0}, "on_each_pair's_order": {"agree": 1, "disagree": 0}, "mean_difference": 0.46, "mean_absolute_difference_as_percent_of_the_mean_size": 20.8, "mean_absolute_difference_in_changes_between_members_as_percent_of_their_mean_size": 76.9}}}, {"quantity": "the saddle's energy from the gas, in eV", "methods_and_checks": [{"for": ["amorphous SiO₂ with 4.1 F per nm²; site 1; (*O)₂SiF₂; bond to *O (a back bond)", "amorphous SiO₂ with 4.1 OH per nm²; site 1; (*O)₂SiF₂; bond to *O (a back bond)", "β-Si₃N₄(0001) with 6.0 F and 6.0 NH per nm²; site 1; (*N)₂SiF₂; bond to *N (a back bond)"], "about": "Plane-wave PAW DFT on slabs in VASP 6.6.1, with no zero-point terms. A learned potential proposed the structures, r²SCAN+rVV10 converged them, and any other method is a single point on those. For five abstractions of H from silanes and germane by H or Br atoms in the gas, whose measured activation energies are 0.03 to 0.22 eV, r²SCAN+rVV10 and HSE06-D3(BJ) gave no barrier, and CCSD(T) on r²SCAN+rVV10's paths was 67% too low, so all missed our mark. The highest step of one atom's removal didn't predict the measured activation energies of eight whole etches of Si and SiO₂, and missed our mark. Three of those, all by halogens or their atoms, had a stage for which no path to a stable product was found, and the other five were off by 0.8 eV on average (about 80%). These checks, and any counts of repeated searches, are from calculations in our DFT code, another code. The quickest 26 of 28 steps that were searched afresh in both codes had the same sort of outcome, though in one a search found only a part of the path. Their r²SCAN+rVV10 barriers and other energies differed by a mean 0.018 eV (under 2%), and by at most 0.05 eV but for two reaction energies (0.13 and 0.28 eV), whose searches probably found different products. The other 2 weren't compared. RPBE has no dispersion term, so can put a state that dispersion binds, as it does a large adsorbed molecule, far too high. The methods' agreement is therefore also counted without it. A value “on a cluster” is a hybrid's on the slab, corrected to the named method on a cluster that is cut from it, and so isn't independent of that hybrid's."}, {"for": ["amorphous Si₃N₄ with 4.3 F and 4.3 NH per nm²; site 1; (*N)₂SiF₂; bond to *N (a back bond)"], "about": "Plane-wave PAW DFT on slabs in VASP 6.6.1, with no zero-point terms. A learned potential proposed the structures, r²SCAN+rVV10 converged them, and any other method is a single point on those. For five abstractions of H from silanes and germane by H or Br atoms in the gas, whose measured activation energies are 0.03 to 0.22 eV, r²SCAN+rVV10 and HSE06-D3(BJ) gave no barrier, and CCSD(T) on r²SCAN+rVV10's paths was 67% too low, so all missed our mark. The highest step of one atom's removal didn't predict the measured activation energies of eight whole etches of Si and SiO₂, and missed our mark. Three of those, all by halogens or their atoms, had a stage for which no path to a stable product was found, and the other five were off by 0.8 eV on average (about 80%). These checks, and any counts of repeated searches, are from calculations in our DFT code, another code. The quickest 26 of 28 steps that were searched afresh in both codes had the same sort of outcome, though in one a search found only a part of the path. Their r²SCAN+rVV10 barriers and other energies differed by a mean 0.018 eV (under 2%), and by at most 0.05 eV but for two reaction energies (0.13 and 0.28 eV), whose searches probably found different products. The other 2 weren't compared. RPBE has no dispersion term, so can put a state that dispersion binds, as it does a large adsorbed molecule, far too high. The methods' agreement is therefore also counted without it."}], "members": [{"member": "amorphous SiO₂ with 4.1 F per nm²; site 1; (*O)₂SiF₂; bond to *O (a back bond)", "note": "Its own record lists a doubt.", "r²SCAN+rVV10": 2.23, "CCSD(T) on a cluster": 2.88, "HSE06-D3(BJ)": 2.6, "rev-vdW-DF2": 1.96, "RPBE": 2.32, "ωB97M-V on a cluster": 2.65}, {"member": "amorphous SiO₂ with 4.1 OH per nm²; site 1; (*O)₂SiF₂; bond to *O (a back bond)", "note": "Its own record lists a doubt.", "r²SCAN+rVV10": 1.97, "CCSD(T) on a cluster": 2.41, "HSE06-D3(BJ)": 2.2, "rev-vdW-DF2": 1.72, "RPBE": 1.84, "ωB97M-V on a cluster": 2.25}, {"member": "amorphous Si₃N₄ with 4.3 F and 4.3 NH per nm²; site 1; (*N)₂SiF₂; bond to *N (a back bond)", "note": "No path was found. A search for the etchant's first reaction there has a record of its own."}, {"member": "β-Si₃N₄(0001) with 6.0 F and 6.0 NH per nm²; site 1; (*N)₂SiF₂; bond to *N (a back bond)", "note": "Its own record lists a doubt. In its product the site's dative bond has parted too.", "r²SCAN+rVV10": 0.73, "HSE06-D3(BJ)": 1.16, "rev-vdW-DF2": 0.42, "RPBE": 0.69, "ωB97M-V on a cluster": 1.42}], "agreement": {"margin": 0.03, "all methods but CCSD(T) on a cluster and RPBE and ωB97M-V on a cluster": {"on_each_member's_sign": {"agree": 3, "disagree": 0}, "on_each_pair's_order": {"agree": 3, "disagree": 0}}, "all methods": {"on_each_member's_sign": {"agree": 3, "disagree": 0}, "on_each_pair's_order": {"agree": 3, "disagree": 0}}, "HSE06-D3(BJ) against r²SCAN+rVV10": {"on_each_member's_sign": {"agree": 3, "disagree": 0}, "on_each_pair's_order": {"agree": 3, "disagree": 0}, "mean_difference": 0.343, "mean_absolute_difference_as_percent_of_the_mean_size": 20.9, "mean_absolute_difference_in_changes_between_members_as_percent_of_their_mean_size": 13.3}, "rev-vdW-DF2 against r²SCAN+rVV10": {"on_each_member's_sign": {"agree": 3, "disagree": 0}, "on_each_pair's_order": {"agree": 3, "disagree": 0}, "mean_difference": -0.277, "mean_absolute_difference_as_percent_of_the_mean_size": 16.8, "mean_absolute_difference_in_changes_between_members_as_percent_of_their_mean_size": 4.0}, "RPBE against r²SCAN+rVV10": {"on_each_member's_sign": {"agree": 3, "disagree": 0}, "on_each_pair's_order": {"agree": 3, "disagree": 0}, "mean_difference": -0.0267, "mean_absolute_difference_as_percent_of_the_mean_size": 5.3, "mean_absolute_difference_in_changes_between_members_as_percent_of_their_mean_size": 14.7}, "ωB97M-V on a cluster against r²SCAN+rVV10": {"on_each_member's_sign": {"agree": 3, "disagree": 0}, "on_each_pair's_order": {"agree": 3, "disagree": 0}, "mean_difference": 0.463, "mean_absolute_difference_as_percent_of_the_mean_size": 28.2, "mean_absolute_difference_in_changes_between_members_as_percent_of_their_mean_size": 27.3}, "CCSD(T) on a cluster against r²SCAN+rVV10": {"on_each_member's_sign": {"agree": 2, "disagree": 0}, "on_each_pair's_order": {"agree": 1, "disagree": 0}, "mean_difference": 0.545, "mean_absolute_difference_as_percent_of_the_mean_size": 26.0, "mean_absolute_difference_in_changes_between_members_as_percent_of_their_mean_size": 80.8}}}, {"quantity": "the adsorption energy, in eV", "methods_and_checks": [{"for": ["amorphous SiO₂ with 4.1 F per nm²; site 1; (*O)₂SiF₂; bond to *O (a back bond)", "amorphous SiO₂ with 4.1 OH per nm²; site 1; (*O)₂SiF₂; bond to *O (a back bond)", "β-Si₃N₄(0001) with 6.0 F and 6.0 NH per nm²; site 1; (*N)₂SiF₂; bond to *N (a back bond)"], "about": "Plane-wave PAW DFT on slabs in VASP 6.6.1, with no zero-point terms. A learned potential proposed the structures, r²SCAN+rVV10 converged them, and any other method is a single point on those. For five abstractions of H from silanes and germane by H or Br atoms in the gas, whose measured activation energies are 0.03 to 0.22 eV, r²SCAN+rVV10 and HSE06-D3(BJ) gave no barrier, and CCSD(T) on r²SCAN+rVV10's paths was 67% too low, so all missed our mark. The highest step of one atom's removal didn't predict the measured activation energies of eight whole etches of Si and SiO₂, and missed our mark. Three of those, all by halogens or their atoms, had a stage for which no path to a stable product was found, and the other five were off by 0.8 eV on average (about 80%). These checks, and any counts of repeated searches, are from calculations in our DFT code, another code. The quickest 26 of 28 steps that were searched afresh in both codes had the same sort of outcome, though in one a search found only a part of the path. Their r²SCAN+rVV10 barriers and other energies differed by a mean 0.018 eV (under 2%), and by at most 0.05 eV but for two reaction energies (0.13 and 0.28 eV), whose searches probably found different products. The other 2 weren't compared. RPBE has no dispersion term, so can put a state that dispersion binds, as it does a large adsorbed molecule, far too high. The methods' agreement is therefore also counted without it. A value “on a cluster” is a hybrid's on the slab, corrected to the named method on a cluster that is cut from it, and so isn't independent of that hybrid's."}, {"for": ["amorphous Si₃N₄ with 4.3 F and 4.3 NH per nm²; site 1; (*N)₂SiF₂; bond to *N (a back bond)"], "about": "Plane-wave PAW DFT on slabs in VASP 6.6.1, with no zero-point terms. A learned potential proposed the structures, r²SCAN+rVV10 converged them, and any other method is a single point on those. For five abstractions of H from silanes and germane by H or Br atoms in the gas, whose measured activation energies are 0.03 to 0.22 eV, r²SCAN+rVV10 and HSE06-D3(BJ) gave no barrier, and CCSD(T) on r²SCAN+rVV10's paths was 67% too low, so all missed our mark. The highest step of one atom's removal didn't predict the measured activation energies of eight whole etches of Si and SiO₂, and missed our mark. Three of those, all by halogens or their atoms, had a stage for which no path to a stable product was found, and the other five were off by 0.8 eV on average (about 80%). These checks, and any counts of repeated searches, are from calculations in our DFT code, another code. The quickest 26 of 28 steps that were searched afresh in both codes had the same sort of outcome, though in one a search found only a part of the path. Their r²SCAN+rVV10 barriers and other energies differed by a mean 0.018 eV (under 2%), and by at most 0.05 eV but for two reaction energies (0.13 and 0.28 eV), whose searches probably found different products. The other 2 weren't compared. RPBE has no dispersion term, so can put a state that dispersion binds, as it does a large adsorbed molecule, far too high. The methods' agreement is therefore also counted without it."}], "members": [{"member": "amorphous SiO₂ with 4.1 F per nm²; site 1; (*O)₂SiF₂; bond to *O (a back bond)", "note": "Its own record lists a doubt.", "r²SCAN+rVV10": -0.11, "CCSD(T) on a cluster": -0.02, "HSE06-D3(BJ)": -0.04, "rev-vdW-DF2": -0.1, "RPBE": 0.12, "ωB97M-V on a cluster": 0.01}, {"member": "amorphous SiO₂ with 4.1 OH per nm²; site 1; (*O)₂SiF₂; bond to *O (a back bond)", "note": "Its own record lists a doubt.", "r²SCAN+rVV10": -0.11, "CCSD(T) on a cluster": -0.02, "HSE06-D3(BJ)": -0.03, "rev-vdW-DF2": -0.11, "RPBE": 0.11, "ωB97M-V on a cluster": -0.03}, {"member": "amorphous Si₃N₄ with 4.3 F and 4.3 NH per nm²; site 1; (*N)₂SiF₂; bond to *N (a back bond)", "note": "Its own record lists a doubt. A search for the etchant's first reaction there has a record of its own.", "r²SCAN+rVV10": -0.11, "HSE06-D3(BJ)": -0.03, "rev-vdW-DF2": -0.11, "RPBE": 0.09}, {"member": "β-Si₃N₄(0001) with 6.0 F and 6.0 NH per nm²; site 1; (*N)₂SiF₂; bond to *N (a back bond)", "note": "Its own record lists a doubt. In its product the site's dative bond has parted too.", "r²SCAN+rVV10": -0.06, "HSE06-D3(BJ)": -0.03, "rev-vdW-DF2": -0.06, "RPBE": 0.05, "ωB97M-V on a cluster": 0.01}], "agreement": {"margin": 0.03, "all methods but CCSD(T) on a cluster and RPBE and ωB97M-V on a cluster": {"on_each_member's_sign": {"agree": 1, "disagree": 0, "too_close_to_tell": 3}, "on_each_pair's_order": {"agree": 0, "disagree": 0, "too_close_to_tell": 6}}, "all methods": {"on_each_member's_sign": {"agree": 0, "disagree": 4}, "on_each_pair's_order": {"agree": 0, "disagree": 3, "too_close_to_tell": 3}}, "HSE06-D3(BJ) against r²SCAN+rVV10": {"on_each_member's_sign": {"agree": 1, "disagree": 0, "too_close_to_tell": 3}, "on_each_pair's_order": {"agree": 0, "disagree": 0, "too_close_to_tell": 6}, "mean_difference": 0.065, "mean_absolute_difference_as_percent_of_the_mean_size": 66.7, "mean_absolute_difference_in_changes_between_members_as_percent_of_their_mean_size": null}, "rev-vdW-DF2 against r²SCAN+rVV10": {"on_each_member's_sign": {"agree": 4, "disagree": 0}, "on_each_pair's_order": {"agree": 3, "disagree": 0, "too_close_to_tell": 3}, "mean_difference": 0.0025, "mean_absolute_difference_as_percent_of_the_mean_size": 2.6, "mean_absolute_difference_in_changes_between_members_as_percent_of_their_mean_size": null}, "RPBE against r²SCAN+rVV10": {"on_each_member's_sign": {"agree": 0, "disagree": 4}, "on_each_pair's_order": {"agree": 0, "disagree": 3, "too_close_to_tell": 3}, "mean_difference": 0.19, "mean_absolute_difference_as_percent_of_the_mean_size": 194.9, "mean_absolute_difference_in_changes_between_members_as_percent_of_their_mean_size": null}, "ωB97M-V on a cluster against r²SCAN+rVV10": {"on_each_member's_sign": {"agree": 0, "disagree": 0, "too_close_to_tell": 3}, "on_each_pair's_order": {"agree": 1, "disagree": 0, "too_close_to_tell": 2}, "mean_difference": 0.09, "mean_absolute_difference_as_percent_of_the_mean_size": 96.4, "mean_absolute_difference_in_changes_between_members_as_percent_of_their_mean_size": 100.0}, "CCSD(T) on a cluster against r²SCAN+rVV10": {"on_each_member's_sign": {"agree": 0, "disagree": 0, "too_close_to_tell": 2}, "on_each_pair's_order": {"agree": 0, "disagree": 0, "too_close_to_tell": 1}, "mean_difference": 0.09, "mean_absolute_difference_as_percent_of_the_mean_size": 81.8, "mean_absolute_difference_in_changes_between_members_as_percent_of_their_mean_size": null}}}, {"quantity": "the reaction energy, in eV", "methods_and_checks": [{"for": ["amorphous SiO₂ with 4.1 F per nm²; site 1; (*O)₂SiF₂; bond to *O (a back bond)", "amorphous SiO₂ with 4.1 OH per nm²; site 1; (*O)₂SiF₂; bond to *O (a back bond)", "β-Si₃N₄(0001) with 6.0 F and 6.0 NH per nm²; site 1; (*N)₂SiF₂; bond to *N (a back bond)"], "about": "Plane-wave PAW DFT on slabs in VASP 6.6.1, with no zero-point terms. A learned potential proposed the structures, r²SCAN+rVV10 converged them, and any other method is a single point on those. For five abstractions of H from silanes and germane by H or Br atoms in the gas, whose measured activation energies are 0.03 to 0.22 eV, r²SCAN+rVV10 and HSE06-D3(BJ) gave no barrier, and CCSD(T) on r²SCAN+rVV10's paths was 67% too low, so all missed our mark. The highest step of one atom's removal didn't predict the measured activation energies of eight whole etches of Si and SiO₂, and missed our mark. Three of those, all by halogens or their atoms, had a stage for which no path to a stable product was found, and the other five were off by 0.8 eV on average (about 80%). These checks, and any counts of repeated searches, are from calculations in our DFT code, another code. The quickest 26 of 28 steps that were searched afresh in both codes had the same sort of outcome, though in one a search found only a part of the path. Their r²SCAN+rVV10 barriers and other energies differed by a mean 0.018 eV (under 2%), and by at most 0.05 eV but for two reaction energies (0.13 and 0.28 eV), whose searches probably found different products. The other 2 weren't compared. RPBE has no dispersion term, so can put a state that dispersion binds, as it does a large adsorbed molecule, far too high. The methods' agreement is therefore also counted without it. A value “on a cluster” is a hybrid's on the slab, corrected to the named method on a cluster that is cut from it, and so isn't independent of that hybrid's."}, {"for": ["amorphous Si₃N₄ with 4.3 F and 4.3 NH per nm²; site 1; (*N)₂SiF₂; bond to *N (a back bond)"], "about": "Plane-wave PAW DFT on slabs in VASP 6.6.1, with no zero-point terms. A learned potential proposed the structures, r²SCAN+rVV10 converged them, and any other method is a single point on those. For five abstractions of H from silanes and germane by H or Br atoms in the gas, whose measured activation energies are 0.03 to 0.22 eV, r²SCAN+rVV10 and HSE06-D3(BJ) gave no barrier, and CCSD(T) on r²SCAN+rVV10's paths was 67% too low, so all missed our mark. The highest step of one atom's removal didn't predict the measured activation energies of eight whole etches of Si and SiO₂, and missed our mark. Three of those, all by halogens or their atoms, had a stage for which no path to a stable product was found, and the other five were off by 0.8 eV on average (about 80%). These checks, and any counts of repeated searches, are from calculations in our DFT code, another code. The quickest 26 of 28 steps that were searched afresh in both codes had the same sort of outcome, though in one a search found only a part of the path. Their r²SCAN+rVV10 barriers and other energies differed by a mean 0.018 eV (under 2%), and by at most 0.05 eV but for two reaction energies (0.13 and 0.28 eV), whose searches probably found different products. The other 2 weren't compared. RPBE has no dispersion term, so can put a state that dispersion binds, as it does a large adsorbed molecule, far too high. The methods' agreement is therefore also counted without it."}], "members": [{"member": "amorphous SiO₂ with 4.1 F per nm²; site 1; (*O)₂SiF₂; bond to *O (a back bond)", "note": "Its own record lists a doubt.", "r²SCAN+rVV10": 1.65, "CCSD(T) on a cluster": 1.91, "HSE06-D3(BJ)": 1.79, "rev-vdW-DF2": 1.47, "RPBE": 1.62, "ωB97M-V on a cluster": 1.81}, {"member": "amorphous SiO₂ with 4.1 OH per nm²; site 1; (*O)₂SiF₂; bond to *O (a back bond)", "note": "Its own record lists a doubt. It's to the lowest product found, which is at another bond or site than the path. The path's own is +1.74 eV in r²SCAN+rVV10.", "r²SCAN+rVV10": 1.57, "HSE06-D3(BJ)": 1.63, "rev-vdW-DF2": 1.38, "RPBE": 1.37}, {"member": "amorphous Si₃N₄ with 4.3 F and 4.3 NH per nm²; site 1; (*N)₂SiF₂; bond to *N (a back bond)", "note": "Its own record lists a doubt. A search for the etchant's first reaction there has a record of its own.", "r²SCAN+rVV10": 0.0, "HSE06-D3(BJ)": 0.16, "rev-vdW-DF2": -0.1, "RPBE": -0.11}, {"member": "β-Si₃N₄(0001) with 6.0 F and 6.0 NH per nm²; site 1; (*N)₂SiF₂; bond to *N (a back bond)", "note": "Its own record lists a doubt. In its product the site's dative bond has parted too.", "r²SCAN+rVV10": -0.11, "HSE06-D3(BJ)": 0.16, "rev-vdW-DF2": -0.24, "RPBE": -0.53, "ωB97M-V on a cluster": 0.18}], "agreement": {"margin": 0.03, "all methods but CCSD(T) on a cluster and RPBE and ωB97M-V on a cluster": {"on_each_member's_sign": {"agree": 2, "disagree": 2}, "on_each_pair's_order": {"agree": 5, "disagree": 0, "too_close_to_tell": 1}}, "all methods": {"on_each_member's_sign": {"agree": 2, "disagree": 2}, "on_each_pair's_order": {"agree": 5, "disagree": 0, "too_close_to_tell": 1}}, "HSE06-D3(BJ) against r²SCAN+rVV10": {"on_each_member's_sign": {"agree": 2, "disagree": 1, "too_close_to_tell": 1}, "on_each_pair's_order": {"agree": 5, "disagree": 0, "too_close_to_tell": 1}, "mean_difference": 0.158, "mean_absolute_difference_as_percent_of_the_mean_size": 18.9, "mean_absolute_difference_in_changes_between_members_as_percent_of_their_mean_size": 9.5}, "rev-vdW-DF2 against r²SCAN+rVV10": {"on_each_member's_sign": {"agree": 3, "disagree": 0, "too_close_to_tell": 1}, "on_each_pair's_order": {"agree": 6, "disagree": 0}, "mean_difference": -0.15, "mean_absolute_difference_as_percent_of_the_mean_size": 18.0, "mean_absolute_difference_in_changes_between_members_as_percent_of_their_mean_size": 4.7}, "RPBE against r²SCAN+rVV10": {"on_each_member's_sign": {"agree": 3, "disagree": 0, "too_close_to_tell": 1}, "on_each_pair's_order": {"agree": 6, "disagree": 0}, "mean_difference": -0.19, "mean_absolute_difference_as_percent_of_the_mean_size": 22.8, "mean_absolute_difference_in_changes_between_members_as_percent_of_their_mean_size": 18.4}, "ωB97M-V on a cluster against r²SCAN+rVV10": {"on_each_member's_sign": {"agree": 1, "disagree": 1}, "on_each_pair's_order": {"agree": 1, "disagree": 0}, "mean_difference": 0.225, "mean_absolute_difference_as_percent_of_the_mean_size": 25.6, "mean_absolute_difference_in_changes_between_members_as_percent_of_their_mean_size": 7.4}}}]}